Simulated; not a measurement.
{"material": "amorphous SiO₂/largely crystalline HfO₂ with an oxide layer of 75% La and 25% Sn", "family": "dipole layers between amorphous silica and largely crystalline hafnia", "design": {"dopant": "Sn", "codopant": "La", "share": 75}, "added_cations_1e14_per_cm2": {"La": 5.44, "Sn": 1.81}, "method": "Learned potentials made this structure. NEP89 quenched the two films, and PET-MAD relaxed them, and then, with every mass set to 25 u, melted the middle of the stack at 5000 K, held it at 3200 K for 4.5 ps, cooled it to 1400 K in 9 ps and then to 100 K, and relaxed it. r²SCAN at 500 eV (PAW, Γ point, dipole correction) then relaxed it for up to 12 steps, towards 0.12 eV/Å. Atoms tagged 0 stayed where the potentials put them, and those tagged 2 moved as one body. The undoped stacks' and crystalline oxides' values were calculated beforehand in the DFT code, with the same PAW files. A threshold shift is the vacuum step of a blank, which is the same stack with a layer of HfO₂, less this stack's.", "check_against_measurements": "This method missed its check: for six elements, differences between mean shifts were 0.32 V off, where 0.25 was allowed and predicting no change gives 0.44. That supports a large change's direction, and not its size. The other quantities are unchecked. No measured shift was compared for Sn.", "limits": "There is no silicon channel, gate metal or fixed charge, and the layer was put at the interface by hand. The potentials have no explicit long-range electrostatics. PET-MAD's energies favour large dipoles more than r²SCAN's do, so it probably exaggerates differences between layers. The slab's free faces can set its gap. The melt's height is fixed by an assumed volume for each oxide, which the added thickness mostly repeats.", "note": "This is one small glass. Its step scatters from glass to glass by 0.6 to 1.2 V, depending on the layer, so only the mean of many is a prediction. A state's shares are as the DFT code divides it among the atoms, and another division would give other shares.", "zero_of_the_shifts": "The blank only adds HfO₂ to HfO₂, which should shift nothing, yet its vacuum step lies 0.26 ± 0.05 V from that of the stack with no layer, for an unknown cause. So the zero of these shifts is unsure by about that much, and those from the blank were mostly more negative than the measured ones.", "threshold_shift_of_all_cells_V": {"mean": -0.511, "standard_error": 0.065, "cells": 123, "mean_from_the_stack_with_no_layer": -0.237}, "r2SCAN": {"vacuum_step_hafnia_less_silica_eV": -1.811, "slab_gap_eV": 3.426, "highest_filled_state_shares": {"O": 0.94, "Si": 0.06, "Hf": 0.0, "Sn": 0.0, "La": 0.0}, "lowest_empty_state_shares": {"O": 0.58, "Si": 0.01, "Hf": 0.07, "Sn": 0.21, "La": 0.13}, "threshold_shift_V": 0.226, "largest_force_left_eV_per_angstrom": 0.055, "dopants": {"La": {"effective_coordination_number": 5.17, "oxygen_bond_angstrom": 2.426, "share_of_its_oxygens_on_Si": 0.42, "share_of_its_oxygens_on_Hf": 0.5}, "Sn": {"effective_coordination_number": 4.44, "oxygen_bond_angstrom": 2.009, "share_of_its_oxygens_on_Si": 0.12, "share_of_its_oxygens_on_Hf": 0.5}}, "Si_O_Si_bridges": 43, "oxygens_on_one_Si": 10, "O_O_bonds": 0}, "structure_from_the_learned_potentials": {"cell_angstrom": [10.5, 10.5, 30.0], "elements": "O O Si O O O O Si O O O Si O O O Si O Si Si O O O O O O O Si O Si Si O O O Si O O Si O Si O Si O O O O Si O O Si O Si O O O O Si O O Si O O Si Si O O Si Si O Si Si O O O Hf O Hf O Hf Hf Hf Hf Hf O O O O O Hf O O O O O O O Hf O Hf O Hf O Hf O O Hf O Hf O Hf O O O Hf O O O O Hf O O O O O Hf O Hf Hf O O O Hf O Hf O O O O Hf O Hf O O O O Sn O O La O O Sn La O O La O La O La O O O O La O", "tags": "011101100111100111110100110110010101000001100110000011000111101100001101111222121222221211121211222122211122121111222122121211211211111122222121111111111111111111111", "positions_angstrom": [[8.967, 6.445, 8.53], [1.282, 8.243, 11.571], [1.787, 3.736, 12.273], [5.195, 6.806, 10.062], [9.405, 0.626, 8.416], [0.613, 3.122, 16.9], [9.225, 5.005, 10.674], [9.169, 3.607, 6.661], [5.308, 5.463, 5.702], [8.349, 0.211, 10.769], [8.344, 4.782, 13.192], [6.821, 5.239, 13.51], [2.062, 0.137, 12.422], [7.286, 8.563, 8.294], [1.901, 3.538, 7.943], [1.781, 0.966, 13.781], [0.4, 1.189, 14.573], [2.078, 4.39, 9.336], [9.585, 10.343, 9.79], [2.842, 9.579, 10.108], [4.008, 9.13, 7.783], [3.267, 5.432, 9.784], [6.119, 5.39, 8.135], [0.86, 5.498, 9.203], [5.356, 8.589, 11.849], [6.764, 1.421, 12.522], [3.455, 10.267, 8.778], [4.581, 3.567, 9.025], [1.587, 9.745, 11.157], [6.698, 5.622, 6.583], [3.082, 10.198, 5.621], [0.469, 0.204, 10.494], [2.336, 0.606, 7.954], [7.179, 7.324, 15.706], [7.866, 4.524, 6.236], [2.2, 2.536, 13.337], [9.377, 0.523, 6.789], [7.292, 7.122, 6.227], [1.704, 3.716, 6.34], [3.676, 7.601, 5.487], [1.979, 0.696, 6.36], [4.767, 1.78, 14.127], [6.283, 6.252, 12.388], [3.804, 6.419, 7.667], [4.608, 0.813, 9.301], [5.488, 2.398, 12.862], [6.731, 2.197, 9.994], [8.884, 2.026, 6.337], [8.414, 7.812, 9.204], [9.402, 3.874, 8.246], [4.685, 5.792, 8.858], [0.396, 0.261, 6.212], [1.806, 3.447, 10.665], [2.767, 4.909, 12.758], [2.661, 4.949, 5.778], [9.754, 5.168, 9.151], [0.123, 4.007, 5.979], [0.248, 4.121, 12.684], [7.67, 1.614, 11.169], [5.839, 3.934, 13.418], [7.685, 7.584, 10.637], [7.172, 8.71, 6.66], [9.278, 4.13, 12.02], [4.64, 2.466, 11.473], [8.358, 9.813, 6.291], [4.127, 9.036, 6.166], [3.829, 6.07, 6.084], [2.122, 2.226, 5.784], [6.205, 7.389, 11.214], [5.076, 2.313, 9.853], [5.762, 9.239, 5.994], [9.666, 8.768, 9.461], [7.202, 7.326, 17.338], [9.812, 1.523, 16.3], [3.59, 7.716, 14.048], [3.893, 9.398, 22.978], [0.392, 5.517, 24.458], [2.14, 1.562, 24.081], [3.718, 8.425, 19.103], [7.389, 4.154, 22.988], [5.696, 5.4, 20.403], [2.142, 6.814, 24.086], [9.131, 5.564, 22.506], [7.393, 7.962, 24.513], [9.129, 0.314, 22.495], [0.391, 7.96, 24.509], [3.86, 9.592, 20.846], [0.391, 4.151, 22.983], [9.004, 9.712, 18.766], [1.931, 5.61, 15.678], [9.452, 1.767, 18.473], [5.644, 8.284, 22.697], [7.447, 4.327, 20.822], [2.14, 5.563, 22.503], [0.364, 9.727, 20.75], [0.394, 8.753, 18.764], [7.388, 2.709, 24.511], [7.39, 9.4, 22.978], [9.138, 3.038, 22.694], [9.02, 5.628, 20.339], [9.14, 8.284, 22.694], [0.39, 9.399, 22.98], [7.385, 0.267, 24.452], [0.393, 4.695, 20.757], [7.521, 8.359, 19.078], [3.358, 8.436, 17.05], [9.137, 1.563, 24.08], [5.639, 3.037, 22.697], [2.082, 0.662, 20.492], [5.642, 5.566, 22.504], [4.188, 6.723, 20.018], [9.358, 4.584, 18.608], [0.458, 3.175, 18.998], [2.104, 1.906, 18.837], [3.892, 0.264, 24.451], [2.142, 3.034, 22.691], [0.391, 2.707, 24.504], [9.114, 0.582, 20.311], [5.638, 0.314, 22.493], [3.891, 7.959, 24.508], [3.688, 2.9, 16.905], [2.141, 8.284, 22.694], [7.415, 9.598, 20.834], [5.642, 6.813, 24.091], [7.15, 6.766, 20.22], [3.887, 3.043, 18.982], [5.639, 1.56, 24.081], [9.491, 7.367, 19.526], [3.888, 4.337, 20.863], [0.383, 0.266, 24.451], [5.613, 0.43, 20.283], [0.332, 7.579, 17.043], [2.298, 5.686, 20.377], [0.534, 10.24, 17.057], [5.617, 9.259, 18.938], [0.319, 1.835, 20.622], [7.388, 5.517, 24.468], [9.14, 6.814, 24.09], [3.888, 2.706, 24.51], [3.891, 4.151, 22.985], [2.138, 0.312, 22.498], [2.234, 9.857, 18.945], [3.891, 5.516, 24.46], [5.488, 4.341, 18.73], [9.934, 8.95, 15.713], [7.346, 1.561, 20.207], [6.67, 5.847, 15.023], [3.126, 7.03, 11.803], [1.812, 7.403, 19.511], [3.906, 1.661, 20.607], [2.294, 7.57, 15.568], [7.313, 2.901, 18.207], [0.911, 8.524, 14.518], [8.512, 3.032, 16.177], [2.839, 0.598, 16.977], [8.769, 7.311, 15.268], [3.583, 3.976, 15.017], [6.335, 8.521, 15.094], [10.107, 5.147, 16.265], [8.658, 10.427, 15.786], [2.194, 4.447, 18.862], [2.839, 0.254, 14.778], [5.276, 1.52, 18.528], [4.969, 9.706, 13.86], [8.841, 2.638, 11.612]]}, "structure_after_r2SCAN": {"cell_angstrom": [10.5, 10.5, 30.0], "elements": "O O Si O O O O Si O O O Si O O O Si O Si Si O O O O O O O Si O Si Si O O O Si O O Si O Si O Si O O O O Si O O Si O Si O O O O Si O O Si O O Si Si O O Si Si O Si Si O O O Hf O Hf O Hf Hf Hf Hf Hf O O O O O Hf O O O O O O O Hf O Hf O Hf O Hf O O Hf O Hf O Hf O O O Hf O O O O Hf O O O O O Hf O Hf Hf O O O Hf O Hf O O O O Hf O Hf O O O O Sn O O La O O Sn La O O La O La O La O O O O La O", "tags": "011101100111100111110100110110010101000001100110000011000111101100001101111222121222221211121211222122211122121111222122121211211211111122222121111111111111111111111", "positions_angstrom": [[8.967, 6.445, 8.53], [1.241, 8.205, 11.512], [1.79, 3.69, 12.252], [5.19, 6.801, 10.053], [9.405, 0.626, 8.416], [0.603, 2.908, 16.781], [9.24, 4.989, 10.677], [9.169, 3.607, 6.661], [5.308, 5.463, 5.702], [8.348, 0.16, 10.748], [8.342, 4.695, 13.171], [6.81, 5.151, 13.439], [2.124, 0.066, 12.346], [7.286, 8.563, 8.294], [1.901, 3.538, 7.943], [1.801, 0.888, 13.69], [0.389, 1.052, 14.434], [2.066, 4.382, 9.331], [9.594, 10.324, 9.773], [2.836, 9.524, 10.068], [4.008, 9.13, 7.783], [3.269, 5.405, 9.773], [6.119, 5.39, 8.135], [0.86, 5.498, 9.203], [5.376, 8.557, 11.832], [6.784, 1.367, 12.482], [3.455, 10.267, 8.778], [4.616, 3.574, 9.016], [1.577, 9.696, 11.102], [6.698, 5.622, 6.583], [3.082, 10.198, 5.621], [0.471, 0.194, 10.483], [2.336, 0.606, 7.954], [7.15, 7.17, 15.624], [7.866, 4.524, 6.236], [2.206, 2.462, 13.276], [9.377, 0.523, 6.789], [7.292, 7.122, 6.227], [1.704, 3.716, 6.34], [3.676, 7.601, 5.487], [1.979, 0.696, 6.36], [4.788, 1.705, 14.08], [6.301, 6.19, 12.335], [3.804, 6.419, 7.667], [4.608, 0.813, 9.301], [5.492, 2.319, 12.805], [6.744, 2.174, 9.971], [8.884, 2.026, 6.337], [8.414, 7.812, 9.204], [9.402, 3.874, 8.246], [4.685, 5.792, 8.858], [0.396, 0.261, 6.212], [1.786, 3.422, 10.643], [2.772, 4.859, 12.731], [2.661, 4.949, 5.778], [9.754, 5.168, 9.151], [0.123, 4.007, 5.979], [0.251, 4.059, 12.689], [7.685, 1.573, 11.13], [5.838, 3.856, 13.327], [7.696, 7.579, 10.638], [7.172, 8.71, 6.66], [9.293, 4.076, 11.994], [4.636, 2.415, 11.437], [8.358, 9.813, 6.291], [4.127, 9.036, 6.166], [3.829, 6.07, 6.084], [2.122, 2.226, 5.784], [6.216, 7.356, 11.197], [5.091, 2.306, 9.825], [5.762, 9.239, 5.994], [9.68, 8.755, 9.431], [7.185, 7.104, 17.246], [9.798, 1.327, 16.153], [3.588, 7.625, 13.971], [3.871, 9.139, 22.837], [0.369, 5.258, 24.317], [2.118, 1.302, 23.94], [3.698, 8.174, 18.974], [7.366, 3.895, 22.847], [5.678, 5.149, 20.266], [2.119, 6.555, 23.945], [9.109, 5.305, 22.365], [7.371, 7.703, 24.372], [9.107, 0.054, 22.354], [0.369, 7.701, 24.367], [3.845, 9.325, 20.72], [0.368, 3.892, 22.842], [8.986, 9.467, 18.623], [1.913, 5.439, 15.576], [9.428, 1.535, 18.339], [5.622, 8.025, 22.556], [7.423, 4.069, 20.677], [2.118, 5.304, 22.361], [0.334, 9.48, 20.618], [0.372, 8.501, 18.634], [7.366, 2.45, 24.369], [7.368, 9.141, 22.837], [9.115, 2.779, 22.553], [8.993, 5.379, 20.2], [9.118, 8.025, 22.553], [0.368, 9.14, 22.838], [7.363, 0.008, 24.311], [0.37, 4.438, 20.621], [7.508, 8.12, 18.973], [3.334, 8.205, 16.939], [9.114, 1.304, 23.939], [5.617, 2.778, 22.555], [2.048, 0.418, 20.362], [5.62, 5.307, 22.363], [4.164, 6.446, 19.836], [9.327, 4.358, 18.469], [0.428, 2.946, 18.866], [2.076, 1.68, 18.733], [3.87, 0.005, 24.31], [2.12, 2.775, 22.55], [0.369, 2.448, 24.362], [9.092, 0.338, 20.165], [5.616, 0.055, 22.351], [3.869, 7.7, 24.367], [3.659, 2.681, 16.808], [2.119, 8.025, 22.553], [7.396, 9.348, 20.709], [5.62, 6.554, 23.95], [7.131, 6.507, 20.085], [3.867, 2.803, 18.867], [5.617, 1.301, 23.94], [9.47, 7.131, 19.426], [3.87, 4.081, 20.728], [0.361, 0.007, 24.31], [5.581, 0.174, 20.143], [0.287, 7.356, 16.92], [2.281, 5.441, 20.235], [0.516, 10.031, 16.935], [5.597, 9.011, 18.815], [0.282, 1.592, 20.494], [7.366, 5.258, 24.327], [9.118, 6.555, 23.949], [3.866, 2.447, 24.369], [3.869, 3.892, 22.844], [2.116, 0.052, 22.357], [2.215, 9.612, 18.833], [3.869, 5.257, 24.319], [5.474, 4.091, 18.597], [9.908, 8.754, 15.601], [7.318, 1.297, 20.057], [6.606, 5.714, 14.957], [3.1, 6.998, 11.733], [1.792, 7.163, 19.391], [3.882, 1.405, 20.493], [2.271, 7.39, 15.44], [7.289, 2.652, 18.07], [0.891, 8.351, 14.413], [8.503, 2.835, 16.035], [2.838, 0.378, 16.883], [8.724, 7.145, 15.147], [3.63, 3.856, 14.966], [6.312, 8.394, 15.071], [10.08, 4.919, 16.095], [8.645, 10.244, 15.637], [2.174, 4.215, 18.731], [2.844, 0.166, 14.691], [5.228, 1.258, 18.4], [4.994, 9.632, 13.822], [8.866, 2.591, 11.559]]}, "run_times": ["melt and quench of 2 cells with the learned potential PET-MAD, 64 runs (165 atoms): 2,073 to 5,273 s each on 4 vCPUs (AMD EPYC, Intel Xeon).", "r²SCAN relaxation, 128 runs (165 atoms): 131 to 2,076 s each on 16 vCPUs (AMD EPYC, Intel Xeon).", "HSE06 single point, 4 runs (165 atoms): 405 to 463 s each on 16 vCPUs (AMD EPYC)."]}